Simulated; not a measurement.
{"film": "amorphous In–Ga–Zn oxide (In:Ga:Zn = 2:1:1)", "defect": "one N in place of an O", "series": "N atoms in place of O in amorphous In–Ga–Zn oxide (In:Ga:Zn = 2:1:1), from site to site", "method": "Plane-wave PAW DFT in our DFT code, at the one k-point (¼, ¼, ¼) and at the film's own fixed lattice. r²SCAN found the structures, with the middle of a smooth cutoff at 330 eV in the searches and then at 540 eV. HSE06, DD-PBE0 and HISS are single points at those structures, at 510 eV. DD-PBE0 has 1/ε∞ = 0.267 of exact exchange, by the film's calculated ε∞, and HISS is a double range-separated hybrid. An even number of electrons was relaxed without spin, and then tested for a lower magnetic state in r²SCAN, but not in the hybrids. \"HSE06, relaxed\" is no single point, but has each structure converged again in HSE06. At each charge DFT relaxed starting structures about the site. Where a first round of those gave a form of the wanted sort, with an even number of electrons, a learned potential proposed more. The lowest form of that sort was taken, which needn't be the lowest in the cell. Where hops were searched, it then settled, step by step, into any lower minimum that it reaches with its charge kept, either over less than 0.2 eV or, if that minimum is no hop away, by a way no higher than its lowest hop. The film wasn't annealed about it. At −1 it's the ion N³⁻ at the chosen O's site, or within 2.5 Å of it. At 0 that N has one hole, and at +1 it's bonded to a neighbouring O, wherever the two then lie. A lone N with two holes, or one that is bonded to several O, wasn't searched. A single hole counts as trapped if two atoms have at least 0.45 of its spin in r²SCAN, by Hirshfeld's moments. r²SCAN tends to spread a hole, and to distort the film too little about it. It may find none where a hybrid would, and the hybrids' single points may bind one too weakly. That, or a missed form, would make the correlation energy U too low. A formation energy has the Fermi level at the same method's conduction edge, counts N from ½N₂ and O from ½O₂ at rest, and has Kumagai and Oba's correction for a charge's images. A level (q/q′) is the Fermi level at which those charges' lowest forms tie. Unless they say otherwise, levels are counted from the same method's conduction edge in the perfect cell, with its atoms at rest, so a positive one is in the band. The valence edge is that cell's highest filled level, and a level under it means that the holes would rather be in the band. Two charges' forms may lie at different places, and what is calculated from both then includes the energy of that move. The edges are from a 2×2×2 mesh through Γ. Electrons that spread over more than a quarter of the atoms are the band's, and give no value. Atoms' charges and spins, lengths and harmonic wavenumbers are r²SCAN's, the last with all but the defect's own atoms held. A free energy adds the ideal gases, those atoms' modes and an O₂'s spin states, less the chosen O's three modes for each O of the film that those atoms include or replace, and no other change in the film's vibrations or edges. To see whether the glass itself had relaxed, each of r²SCAN's forms was undone and relaxed, which can miss a gain. A form one hop away wasn't, and may include one. It's the end of a hop that was recorded, and others may end lower. In, Ga and Zn count as bonded to O, F or N within 2.65, 2.35 and 2.5 Å, and to Cl within 0.35 more. Two anions are bonded within 2.1 Å, or 2.3 with Cl. A metal's count of O leaves out an added O₂. Its bond to O is broken or made if it passes that length by 0.15 Å on both sides. Coordinates are in Å from the middle of the defect's anions, or from the O that has most of a lone hole, as are a form's distances to the chosen site and to other forms. The film's change leaves out any atom that is added or taken out, with its bonds.", "film's_making": "The film is modelled by 8 cubic, periodic and stoichiometric cells of 171 atoms, with no surface and no hydrogen of their own. A learned potential cooled each from a melt, at 10 K/ps from 1,900 to 700 K, at no pressure. r²SCAN relaxed the cells to zero pressure, though a cube keeps a shear stress of about 1 GPa, and aged them: it put a vacancy (neutral, and +2) or a proton at each O, or a hydride beside each metal atom, relaxed, undid that and relaxed again, and kept any form that was over 0.04 eV lower with no O–O or metal–metal bond. A wider search can still find lower ones. A sputtered or ALD film isn't made so, and its structure may differ.", "known_errors": "At 30 sites of ten such defects in three compositions, r²SCAN's search was repeated with up to twice the starts and other random shakes. Of their 55 forms, 51 kept their energy within 0.05 eV. The other four differed by 0.3 to 0.5 eV (20 to 35% of r²SCAN's mean gap), two each way, so a search can miss a lower form. In cells four times as large, relaxed again in r²SCAN at the lower cutoff and with no new search, 55 formation energies moved by 0.13 eV, and 39 levels by 0.12 (root mean squares; both about 9% of that gap). Those of charged added O, of two holes and of two trapped electrons moved by up to 0.5. At the same structures, 16 r²SCAN levels differed in VASP by 0.04 eV, and 47 formation energies by 0.08 (root mean squares; 3 and 6% of that gap). From each method's conduction edge, 27 two-electron levels of added O, and of N, F or Cl in an O's place, lay on average 0.60 eV higher in r²SCAN than in the RPA with G₀W₀'s edge, and 0.42 higher in HSE06 (20 and 14% of G₀W₀'s gap). DD-PBE0's and HISS's differed from the RPA's by 2 and 4% of it (root mean squares).", "lab_check": "No energy or level of this defect in an amorphous film was compared with a measurement, so those and their trends with composition are unchecked. In crystals, the enthalpies of making Zn₃N₂, GaN and InN from their metals' oxides and N₂, with O₂ given off, were compared with measured ones, at 298 K and with r²SCAN's harmonic modes. HSE06's were 8% too low (0.39 eV for each N; a root mean square), which misses our bar of 0.2 eV, DD-PBE0's 8%, r²SCAN's 6% and HISS's 3%. HSE06's changes between metals were off by 22% of the measured changes, within our bar of 50%. In crystalline ZnO, the (0/−1) level's depth under the conduction edge was compared with a measured optical threshold. HSE06's was 45% too shallow (0.95 eV), which misses our bar of 0.3 eV, r²SCAN's 72%, DD-PBE0's 30% and HISS's 27%, though a threshold can overstate a level's depth. There HSE06 puts most of the neutral form's hole on N, as is observed. The level's change between oxides is unchecked. HSE06's gap of amorphous InGaZnO₄ is 21% under measured ones, and DD-PBE0's and HISS's are 8 to 9% over.", "cell": {"atoms": "In36 Ga18 Zn18 O99", "side_Å": 13.07, "film's_density_g/cm³": 6.1}, "site": "cell 1, site 106 (In4), an O that was chosen at random, apart from its cell's others", "that_O_in_the_perfect_film": {"its_metals_(and_how_many_O_each_has)": "In at 2.10 Å (5 O), In at 2.17 Å (6 O), In at 2.19 Å (6 O), In at 2.38 Å (5 O)", "Bader_charge_e": -1.3, "electron's_potential_energy_over_the_mean_at_O_eV": -0.39, "atoms_within_3.5_Å_of_it_xyz": "O 0.00 0.00 0.00; In 0.36 2.07 0.07; In -2.07 -0.66 0.12; In 0.93 -1.62 1.14; In 1.05 -0.33 -2.11; O 2.06 -1.65 -0.92; O -1.20 -2.02 1.69; O -1.53 -2.21 -1.22; O 1.79 1.65 -1.70; O -2.74 0.52 -1.59; O -0.96 2.79 -1.34; O -0.67 2.63 1.81; O -0.64 -0.31 -3.35"}, "cell's_gap_eV": {"r²SCAN": 1.39, "HSE06": 2.46, "DD-PBE0": 3.31, "HISS": 3.38, "HSE06, relaxed": 2.52}, "calculated_static_permittivity_in_the_correction": 13.8, "charges": [{"charge": "+1", "starting_structures": "42", "it_is": "N bonded to an O", "bonds": ["O–N at 1.500 Å"], "its_anions": [{"atom": "O", "its_metals_(and_how_many_O_each_has)": "In at 2.11 Å (6 O), In at 2.37 Å (6 O)", "Bader_charge_e": -0.87}, {"atom": "N", "its_metals_(and_how_many_O_each_has)": "In at 2.14 Å (4 O), In at 2.17 Å (5 O), In at 2.21 Å (4 O)", "Bader_charge_e": -0.86}], "from_the_chosen_site_Å": 0.8, "film's_change": {"furthest_move": "O by 1.96 Å", "move_over_0.5_Å": "6 O and 1 In", "bonds_broken": "2 In–O and 2 Zn–O", "bonds_made": "3 In–O and 1 Zn–O"}, "atoms_within_3.5_Å_xyz": "O 0.04 -0.05 -0.75; N -0.04 0.05 0.75; In 0.47 2.13 0.90; In -2.07 -0.71 0.92; In 2.01 0.01 -1.50; In 1.18 -1.43 1.84; O 2.30 -1.55 -0.13; O -1.58 -2.25 -0.44; In -1.12 1.51 -2.08; O -2.63 0.37 -1.17; O 2.14 1.92 -0.68; O -0.96 2.78 -0.46; Zn -2.18 -1.50 -2.09", "its_own_atoms'_wavenumbers_cm⁻¹": [774, 608, 569, 473, 321, 247], "highest_filled_Kohn–Sham_level,_where_it's_over_the_valence_edge_and_lies_at_the_defect,_from_the_conduction_edge_eV": {"r²SCAN": -1.13, "HSE06": -2.11, "DD-PBE0": -2.96, "HISS": -2.99, "HSE06, relaxed": -2.11}, "formation_energy_eV": {"r²SCAN": 5.51, "HSE06": 5.66, "DD-PBE0": 6.05, "HISS": 6.28, "HSE06, relaxed": 5.69}, "of_which_the_images'_correction_in_r²SCAN_eV": 0.1, "to_add_for_a_free_energy_eV": {"against": "1 bar of N₂ and 0.2 bar of O₂"}}, {"charge": "0", "starting_structures": "7, of which 1 shared their charge with a band, or had no bond to hold it", "its_anions": [{"atom": "N", "its_metals_(and_how_many_O_each_has)": "In at 2.13 Å (4 O), In at 2.13 Å (4 O), In at 2.18 Å (5 O)", "Bader_charge_e": -1.1, "spin": 0.82}], "atoms_with_at_least_0.1_of_the_hole's_spin": [{"atom": "N", "its_metals_(and_how_many_O_each_has)": "In at 2.13 Å (4 O), In at 2.13 Å (4 O), In at 2.18 Å (5 O)", "Bader_charge_e": -1.1, "spin": 0.82, "is_the_defect's_own_atom": true}], "from_the_chosen_site_Å": 0.56, "film's_change": {"furthest_move": "O by 0.84 Å", "move_over_0.5_Å": "1 O", "bonds_broken": "1 In–O", "bonds_made": "1 In–O"}, "atoms_within_3.5_Å_xyz": "N 0.00 0.00 0.00; In 1.26 -1.55 0.71; In 0.53 2.02 -0.43; In -2.05 -0.67 -0.30; O 2.20 -1.52 -1.40; O -0.52 2.73 1.27; O -1.40 -2.15 -1.66; O 0.64 -0.96 2.88; O -1.79 -2.19 1.41; In 1.46 -0.31 -2.84; O -2.55 0.59 -2.08; O 1.98 1.66 -2.21; Zn -1.31 -1.19 2.99; O -0.66 2.84 -1.89", "formation_energy_eV": {"r²SCAN": 4.6, "HSE06": 4.68, "DD-PBE0": 4.69, "HISS": 4.81, "HSE06, relaxed": 4.7}}, {"charge": "−1", "starting_structures": "23", "it_is": "a nitride ion", "its_anions": [{"atom": "N", "its_metals_(and_how_many_O_each_has)": "In at 2.09 Å (4 O), In at 2.11 Å (4 O), In at 2.14 Å (4 O), In at 2.28 Å (4 O)", "Bader_charge_e": -1.51}], "from_the_chosen_site_Å": 0.09, "film's_change": {"furthest_move": "O by 0.78 Å", "move_over_0.5_Å": "1 O", "bonds_broken": "1 In–O", "bonds_made": "1 In–O"}, "atoms_within_3.5_Å_xyz": "N 0.00 0.00 0.00; In 0.36 2.06 0.11; In 1.08 -1.43 1.11; In -2.06 -0.56 0.12; In 1.00 -0.25 -2.04; O 2.19 -1.58 -0.99; O -1.64 -2.13 -1.24; O 1.84 1.74 -1.75; O -2.75 0.63 -1.65; O -0.86 2.88 -1.36; O -0.68 2.75 1.81; O -1.92 -2.12 1.84; O -0.65 -0.20 -3.42", "its_own_atoms'_wavenumbers_cm⁻¹": [647, 569, 409], "highest_filled_Kohn–Sham_level,_where_it's_over_the_valence_edge_and_lies_at_the_defect,_from_the_conduction_edge_eV": {"HSE06": -2.13, "DD-PBE0": -2.97, "HISS": -2.95, "HSE06, relaxed": -2.2}, "formation_energy_eV": {"r²SCAN": 3.81, "HSE06": 3.59, "DD-PBE0": 3.24, "HISS": 3.41, "HSE06, relaxed": 3.56}, "of_which_the_images'_correction_in_r²SCAN_eV": 0.1, "to_add_for_a_free_energy_eV": {"against": "1 bar of N₂ and 0.2 bar of O₂", "100 °C": -0.05}}], "between_the_charges'_forms_in_r²SCAN_Å": {"+1 and 0": 1.3, "+1 and −1": 0.8, "0 and −1": 0.5}, "levels_from_the_conduction_edge_eV": {"(+1/−1)": {"r²SCAN": -0.85, "HSE06": -1.04, "DD-PBE0": -1.4, "HISS": -1.43, "HSE06, relaxed": -1.07}, "(+1/0)": {"r²SCAN": -0.91, "HSE06": -0.98, "DD-PBE0": -1.36, "HISS": -1.47, "HSE06, relaxed": -1.0}, "(0/−1)": {"r²SCAN": -0.79, "HSE06": -1.1, "DD-PBE0": -1.45, "HISS": -1.4, "HSE06, relaxed": -1.13}}, "those_levels_over_the_valence_edge_eV": {"(+1/−1)": {"r²SCAN": 0.54, "HSE06": 1.42, "DD-PBE0": 1.91, "HISS": 1.94, "HSE06, relaxed": 1.45}, "(+1/0)": {"r²SCAN": 0.48, "HSE06": 1.48, "DD-PBE0": 1.95, "HISS": 1.91, "HSE06, relaxed": 1.52}, "(0/−1)": {"r²SCAN": 0.6, "HSE06": 1.36, "DD-PBE0": 1.86, "HISS": 1.98, "HSE06, relaxed": 1.39}}, "correlation_energy_U,_the_second_electron's_level_less_the_first's_eV": {"r²SCAN": 0.12, "HSE06": -0.12, "DD-PBE0": -0.09, "HISS": 0.07, "HSE06, relaxed": -0.13}, "stablest_of_these_charges_at_the_conduction_edge,_before_any_hop": {"r²SCAN": "−1", "HSE06": "−1", "DD-PBE0": "−1", "HISS": "−1", "HSE06, relaxed": "−1"}, "those_methods_agree_on_it": true, "formation_energy_of_this_site's_bare_vacancy,_before_any_settling_elsewhere,_by_charge_eV": {"+2": {"r²SCAN": 3.88, "HSE06": 4.29, "DD-PBE0": 5.1, "HISS": 5.67, "HSE06, relaxed": 4.35}, "0": {"r²SCAN": 3.81, "HSE06": 3.58, "DD-PBE0": 3.63, "HISS": 4.06, "HSE06, relaxed": 3.57}}, "energy_of_filling_it_from_½N₂,_with_electrons_at_the_conduction_edge_eV": {"from charge 0 to −1": {"r²SCAN": 0.0, "HSE06": 0.01, "DD-PBE0": -0.39, "HISS": -0.64, "HSE06, relaxed": -0.01}, "from charge +2 to −1": {"r²SCAN": -0.07, "HSE06": -0.71, "DD-PBE0": -1.86, "HISS": -2.26, "HSE06, relaxed": -0.79}}, "notes": ["At charge +1, the film doesn't go back once the defect is undone, but in r²SCAN stays 0.12 eV over where it began."], "note_on_the_runs": "A run of rough relaxations has up to four, with the time of all and the steps of the longest.", "run_times": ["rough r²SCAN relaxations of a search, in our DFT code, 47 runs (171 atoms): 67 to 2,211 s each on 4 vCPUs (AMD EPYC, Intel Xeon).", "relaxations with a learned potential, and not DFT, 2 runs (171 atoms): 7 s each on one shared H100.", "r²SCAN relaxation and single point, in our DFT code, 4 runs (171 atoms): 294 to 697 s each on 8 vCPUs (AMD EPYC 9755, Intel Xeon).", "single points in HSE06, DD-PBE0, HISS, with the search for lower states, in our DFT code, 3 runs (171 atoms): 48 to 95 s each on one H100.", "HSE06 relaxation and single point, in our DFT code, 3 runs (171 atoms): 26 to 48 s each on one H100.", "r²SCAN force constants by finite differences, in our DFT code, 3 runs (171 atoms): 213 to 919 s each on 8 vCPUs (AMD EPYC, AMD EPYC 9755, Intel Xeon).", "the molecule N₂ in each method, with its modes, in our DFT code (2 atoms): 489 s on 8 vCPUs (Intel Xeon).", "the molecule O₂ in each method, in our DFT code (2 atoms): 291 s on 8 vCPUs (AMD EPYC).", "rough r²SCAN relaxations of a search, in our DFT code (171 atoms): 64 s on 8 vCPUs (AMD EPYC).", "r²SCAN relaxation and single point, in our DFT code (171 atoms): 13 s on one H200.", "single points in HSE06, DD-PBE0, HISS, with the search for lower states, in our DFT code (171 atoms): 39 s on one H200.", "HSE06 relaxation and single point, in our DFT code (171 atoms): 28 s on one H200.", "single points in r²SCAN, HSE06, DD-PBE0, HISS, with the search for lower states, in our DFT code (171 atoms): 138 s on one H200.", "single points in HSE06, with the search for lower states, in our DFT code (171 atoms): 36 s on one H200."]}